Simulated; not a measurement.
{"formula": "MgCd(AsO4)F", "space_group": "C2/c", "property": "lattice thermal conductivity", "of": {"temperature_K": 300}, "method": {"name": "harmonic phonons by finite displacements in r²SCAN", "program": "Our DFT code for the forces and phonopy 4.13 for the interpolation, with our own scripts for the force constants and sums", "known_error": "In our tests of r²SCAN, 11 of 136 crystals with a measured structure had an imaginary mode, and in 7 crystals whose lowest mode was at 20i to 73i cm⁻¹, VASP's lay within 9 cm⁻¹ of it."}, "notes": ["Wavevectors q are in the reciprocal axes of the conventional cell. After ≡ comes the shortest equivalent one.", "The remaining notes are on the crystal's structure and ground state.", "The gap in r²SCAN is typically 20 to 30% too narrow, by our tests."], "values": {"conductivity_W_per_m_K": null}, "structure": {"cell": {"a": 6.608, "b": 8.859, "c": 7.118, "beta": 113.64}, "sites": [["Mg", "4a", 0, 0, 0], ["Cd", "4e", 0, 0.3354, 0.25], ["As", "4e", 0, 0.6786, 0.25], ["O", "8f", 0.1197, 0.2133, 0.6261], ["O", "8f", 0.1777, 0.4399, 0.9243], ["F", "4e", 0, 0.0834, 0.25]], "relaxed_in": "r²SCAN", "starting_structure": "a calculated one from the Open Quantum Materials Database"}, "ground_state": {"method": "r²SCAN", "program": "our DFT code", "energy_above_hull_meV_per_atom": 0, "magnetic_order": "none"}, "notes_on_the_results": {"notes": ["No conductivity was calculated, since the Boltzmann equation needs every phonon to be real.", "There are imaginary modes at 1 of the 6 wavevectors that were calculated. The lowest calculated mode is 21i cm⁻¹ at the zone-boundary point q = (1, 0, 0) ≡ (0, 1, 0). It has 89% of its kinetic energy on Cd, and moves the atoms mostly along c. Cd moves furthest. So the crystal would probably distort at 0 K, unless zero-point motion prevents it. Heat can make such a structure stable, which harmonic phonons can't show."]}, "run_times": {"this_property": ["Our DFT code, r²SCAN single point, 31 runs (16 atoms, 96 k-points): 31 to 48 s each on 4 vCPUs (Intel Xeon), summing to 23 min.", "Our DFT code, r²SCAN single point, 90 runs (32 atoms, 48 k-points): 13 to 44 s each on 16 vCPUs, summing to 41 min.", "Our DFT code, r²SCAN DFPT permittivity and Born charges with their ground state (16 atoms, 48 k-points, further k-points of its own for the field's response): 23 s on 16 vCPUs (Intel Xeon).", "phonopy, phonon spectrum and thermal properties from given force constants (16 atoms): 6 s on 4 vCPUs (AMD EPYC).", "phonopy, phonon density of states from given force constants (16 atoms): 3 s on 4 vCPUs (AMD EPYC).", "Together these used 13 vCPU-hours."]}}